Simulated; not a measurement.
{"formula": "K2Po(OH)6", "space_group": "R-3", "property": "electric field gradients and quadrupole couplings", "method": {"name": "r²SCAN", "program": "dft", "known_error": "In our tests on 74 crystals, 83 quadrupole couplings of various elements lay typically 10% from the measured ones, and within 25% four times in five, though small ones can be far off."}, "notes": ["The gradients are for atoms at rest. Vzz is the tensor's principal value of largest size. A coupling is the size of eQVzz/h, for the isotope's tabulated quadrupole moment Q (Stone, IAEA, INDC(NDS)-0833, 2021).", "Spin–orbit coupling is left out, which can move the gradients at and beside Po. In our tests it moved some heavy elements' by next to nothing, and Bi's in Bi₂Se₃ by over half.", "We haven't compared a gradient at Po with measurement, so the known error doesn't cover it.", "Our tests had no ²H. Where water or a CH₃, NH₃ or NH₄ group turns, a measured coupling is an average, and can be far smaller.", "The remaining notes are on the crystal's structure and ground state.", "Nearly all the compounds of Po from which the hull is built are copies of like elements' compounds, so a missing competing phase is likelier than usual.", "Without spin–orbit coupling, the gap in r²SCAN of a compound of Pb, Bi or Po can be far wider than the real one, as it is in PbTe and Bi₂Te₃.", "With spin–orbit coupling a gap in r²SCAN is usually too narrow, so it needn't be nearer the real one than the gap without."], "values": {"sites": {"K": {"Vzz_1e21_V_per_m2": -0.4, "asymmetry": 0.0, "Vzz_axis": "along c", "isotope": "39K", "quadrupole_coupling_size_MHz": 0.59, "highest_NQR_line_MHz": 0.295}, "Po": {"Vzz_1e21_V_per_m2": -12.3, "asymmetry": 0.0}, "O": {"Vzz_1e21_V_per_m2": 9.78, "asymmetry": 0.79, "isotope": "17O", "quadrupole_coupling_size_MHz": 6.05, "highest_NQR_line_MHz": 1.66}, "H": {"Vzz_1e21_V_per_m2": 3.48, "asymmetry": 0.04, "isotope": "2H", "quadrupole_coupling_size_MHz": 0.241, "highest_NQR_line_MHz": 0.183}}}, "structure": {"cell": {"a": 6.764, "c": 12.911}, "sites": [["K", "6c", 0, 0, 0.2892], ["Po", "3a", 0, 0, 0], ["O", "18f", 0.0232, 0.4398, 0.7635], ["H", "18f", 0.0095, 0.4616, 0.1925]], "relaxed_in": "r²SCAN", "starting_structure": "a guess, made by putting other elements into another crystal's structure, with its cell estimated from like compounds, by learned potentials and a fit to DFT's volumes"}, "ground_state": {"method": "r²SCAN", "program": "dft", "energy_above_hull_meV_per_atom": 5, "magnetic_order": "none"}, "run_times": {"this_property": ["r²SCAN single point with electric field gradients (15 atoms, 7×7×7 k-mesh): 6 s on 16 vCPUs (Intel Xeon)."]}}